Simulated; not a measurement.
{"formula": "K4Co(PO4)2", "space_group": "C2/m", "property": "effective masses", "method": {"name": "r²SCAN+U without spin–orbit coupling or phonons, as the bare bands' conductivity masses, averaged over each edge's carriers at 300 K", "program": "The DFT code and BoltzTraP2 26.3.1"}, "notes": ["A carrier's mass is the harmonic mean over directions.", "The distance to the next band is the least at one k-point, among the states within 0.1 eV of the edge.", "A density-of-states mass is that of one band with both spins which would hold as many carriers.", "The moments are held in their order, which a real crystal may have lost at 300 K. Another order, even of nearly the same energy, can halve or double a heavy mass.", "Values are capped at 50 mₑ. A heavier mass is only rough, and the interpolation's noise can make it far too light.", "These masses can depend strongly on the U, and with the same U two codes differed by a quarter in one of our tests. Real carriers in such a crystal may hop as small polarons, which are left out.", "The remaining notes are on the crystal's structure and ground state.", "In our tests on oxides, the gap in r²SCAN with a U missed measured ones by 0.5 eV on average, and was about as often too wide as too narrow.", "r²SCAN+U can choose the wrong magnetic order, or give one to a crystal that really has none."], "caution": "Some of these results are doubtful; see the notes after them.", "structure": {"cell": {"a": 15.077, "b": 5.66, "c": 5.037, "beta": 94.88}, "sites": [["K", "4i", 0.2679, 0, 0.2088], ["K", "4i", 0.4227, 0, 0.7285], ["Co", "2a", 0, 0, 0], ["P", "4i", 0.121, 0, 0.6421], ["O", "4i", 0.0986, 0, 0.3378], ["O", "4i", 0.2227, 0, 0.7], ["O", "8j", 0.0801, 0.2194, 0.7759]], "relaxed_in": "r²SCAN+U (U = 2.3 eV on Co)", "starting_structure": "a calculated one from the Open Quantum Materials Database"}, "values": {"electron_mass_mₑ": "over 50", "electron_masses_by_direction_mₑ": {"along c": "over 50", "along b": "over 50", "normal to the bc plane": "over 50"}, "electron_density_of_states_mass_mₑ": 18, "effective_density_of_conduction_states_at_300_K_per_cm3": 1.9e+21, "conduction_bottom_at": "Γ", "distance_to_the_next_conduction_band_of_its_spin_eV": 0.84, "distance_to_the_conduction_bottom_of_the_other_spin_eV": 1.4, "hole_mass_mₑ": 6.0, "hole_masses_by_direction_mₑ": {"at 3° from c": 3.2, "along b": 6.5, "at 3° from the normal to the bc plane": 26}, "hole_density_of_states_mass_mₑ": 6.0, "effective_density_of_valence_states_at_300_K_per_cm3": 3.7e+20, "valence_top_at": "Γ", "distance_to_the_next_valence_band_of_its_spin_eV": 0.29, "distance_to_the_valence_top_of_the_other_spin_eV": 0.02}, "ground_state": {"method": "r²SCAN+U", "program": "dft", "energy_above_hull_meV_per_atom": 5, "magnetic_order": "ferromagnetic", "kind_of_order_is_decided_in_this_method": false}, "notes_on_the_results": {"notes": ["Electrons, whose edge lies at Γ: 73 mₑ along c, 110 along b and 330 normal to the bc plane, with a harmonic mean of 120. Their density-of-states mass, that of one band with both spins which would hold as many carriers as all their valleys do, is 17.8 mₑ. At the edge's own wavevector, the next band of its spin lies 1.11 eV higher. Among the states within 0.1 eV of the edge, that vertical distance falls to about 0.84 eV. The other spin's edge lies about 1.40 eV higher.", "The remaining notes are on the crystal's structure and ground state.", "The crystal's relaxation began in space group P-1 with 15 atoms in the primitive cell, and ended within 0.03 Å of the higher symmetry of space group C2/m.", "The magnetic order is undecided, since the lowest states are too close to rank with confidence."], "on_the_method": {"known_error": "We have no test on magnets or on bands as narrow as its electrons' and holes', whose masses depend strongly on the functional and the U, and whose real carriers often hop as small polarons."}}, "run_times": {"this_property": ["r²SCAN+U single point with band energies, 4 runs (15 atoms, 192 k-points, spin-polarised): from 37 s (bands at 141 k-points) to 77 s (bands at 320 k-points) on 16 vCPUs (Intel Xeon), summing to 3.9 min.", "BoltzTraP2, band interpolation and Boltzmann transport (15 atoms, 5 bands, 404 irreducible k-points): 4 s on 4 vCPUs (Intel Xeon).", "Together these used 63 vCPU-minutes."]}}